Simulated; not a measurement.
{"material": "amorphous Ti₈₀Zn₂₀ oxide", "family": "optical oxide films and glasses", "design": {"base": "Ti", "second": "Zn", "second_percent": 20, "third": null, "third_percent": 0, "fourth": null, "fourth_percent": 0}, "nominal_atomic_percent": {"O": 64.29, "Ti": 28.57, "Zn": 7.14}, "method": "One cell of this glass, which learned potentials quenched from the melt and DFT then relaxed. One cell's values scatter about the glass's. Springs kept the hot anions from pairing. So fast a quench leaves more disorder than a real glass has, and the composition may really crystallise or unmix. VASP then calculated the cells in r²SCAN+rVV10 at one k-point, without spin. A cell counts as relaxed if no force is over 0.15 eV/Å. A learned potential proposes how the ions follow a strain or a field, and directions in which it slides are pinned. That can leave one cell's modulus a fifth too high. The moduli are Voigt's averages, an upper bound. Neighbours are counted within 1.32 times the cation's usual distance to its three nearest anions, and their means are over the cations. The mean bond length averages each kind of bond's median. The formation energy is from the elements' crystals and molecules, whose runs had their own cutoff and k-meshes, with no correction. The electrons' responses are plain r²SCAN's. The spectrum is of independent electrons on a finer mesh, with the empty bands raised by HSE06's shift. Tauc's line is fitted where α is 30,000 to 200,000 per cm, and no gap is given where it ends well below the cells' lowest transitions. The index is at 633 nm, from ε∞ in a finite field, with that spectrum's dispersion.", "check_against_measurements": {"summary": "Against measurements on dense films and bulk glasses of oxides and oxynitrides, this method's mean error, and its root-mean-square error in a change, were: density 1% low and 5% (45 cases); Young's modulus 18% low and 21% (29 cases); index 1% high and 3% (34 cases); dielectric constant κ 3% low and 37% (76 cases); Tauc gap 13% low and 23% (31 cases, and 1 with no value). Over amorphous materials of all sorts, they were 1% high and 2% for 50 bond lengths, and 1% high and 13% for 53 coordination numbers. No formation energy or thermal conductivity was compared.", "properties": {"density": {"bar": "met", "least_change_taken_as_resolved": "12%"}, "Young's modulus": {"bar": "missed, with an error in a change of 21% (23% among films), against a bar of 11% and 64% for predicting no change", "least_change_taken_as_resolved": "26%"}, "refractive index": {"bar": "missed, with an error in a change of 4.1% among films, against a bar of 3.5% and 19% for predicting no change", "least_change_taken_as_resolved": "7%"}, "dielectric constant κ": {"bar": "missed, with an error in a change of 37% (45% among films), against a bar of 15% and 90% for predicting no change", "least_change_taken_as_resolved": "57%"}, "Tauc gap": {"bar": "missed, with an error in a change of 23%, against a bar of 9% and 39% for predicting no change", "least_change_taken_as_resolved": "26%"}, "mean bond length": {"bar": "missed, with an error in a change of 2.7% among films, against a bar of 2% and 22% for predicting no change", "least_change_taken_as_resolved": "4%"}, "mean coordination number": {"bar": "missed, with an error in a change of 13% (15% among films), against a bar of 10% and 69% for predicting no change", "least_change_taken_as_resolved": "17%"}}}, "atoms_in_the_cell": {"O": 63, "Ti": 28, "Zn": 7}, "density_g_per_cm3": 4.165, "youngs_modulus_gpa": 128.662, "mean_coordination": 5.4, "mean_bond_length_angstrom": 1.946, "formation_energy_ev_per_atom": -3.065, "static_dielectric_constant": 29.613, "refractive_index": 2.355, "tauc_gap_ev": 4.009, "bulk_modulus_gpa": 121.742, "shear_modulus_gpa": 48.593, "electronic_dielectric_constant": 5.223, "hse06_gap_between_levels_at_gamma_ev": 4.152, "failures": [], "structure_from_the_learned_potential": {"cubic_cell_side_angstrom": 10.375, "positions_angstrom": {"O": [[6.361, 8.967, 0.354], [9.913, 8.084, 4.069], [1.956, 6.632, 0.906], [0.45, 8.862, 1.336], [6.65, 9.74, 8.051], [4.051, 8.201, 0.589], [2.488, 7.936, 2.952], [9.644, 6.163, 10.063], [1.862, 4.058, 5.978], [1.989, 6.841, 8.617], [5.26, 1.335, 4.906], [9.131, 9.993, 8.778], [8.563, 7.289, 2.016], [9.513, 3.171, 9.056], [2.663, 7.504, 6.003], [0.666, 8.902, 7.054], [1.096, 2.057, 7.691], [3.836, 4.966, 7.072], [0.504, 1.307, 0.103], [4.113, 5.113, 1.595], [1.626, 5.077, 3.23], [1.0, 4.095, 0.597], [3.105, 10.181, 7.407], [9.357, 4.687, 2.269], [5.659, 3.641, 8.973], [7.959, 8.316, 6.143], [6.661, 4.396, 3.361], [4.16, 3.942, 4.216], [8.711, 9.927, 0.85], [4.822, 0.528, 9.974], [7.466, 4.153, 0.345], [10.222, 0.268, 3.183], [6.559, 6.889, 3.847], [7.618, 4.743, 7.835], [4.396, 2.041, 7.186], [2.117, 2.411, 2.536], [2.796, 9.917, 4.561], [4.099, 6.428, 3.993], [1.324, 4.537, 8.524], [2.905, 2.602, 9.605], [5.84, 0.717, 2.307], [6.684, 7.067, 8.411], [8.255, 3.046, 5.382], [7.658, 9.233, 3.391], [4.458, 8.177, 8.183], [10.371, 2.948, 4.125], [5.808, 3.976, 6.033], [10.095, 0.927, 5.801], [5.07, 9.216, 5.581], [8.213, 2.29, 2.874], [6.48, 6.316, 0.798], [7.559, 0.636, 5.094], [8.588, 5.657, 4.881], [1.677, 9.228, 9.637], [5.811, 6.457, 6.186], [2.604, 1.842, 5.338], [5.121, 2.92, 0.977], [5.007, 8.931, 3.046], [2.955, 10.229, 1.641], [0.311, 6.123, 6.522], [4.729, 5.783, 9.38], [7.282, 1.941, 7.614], [7.371, 1.565, 10.115]], "Ti": [[2.209, 8.645, 7.895], [0.962, 2.354, 5.941], [0.994, 2.753, 9.384], [5.584, 5.381, 4.557], [8.374, 4.071, 3.785], [5.77, 5.324, 7.677], [10.349, 10.039, 10.188], [6.16, 8.331, 7.078], [5.539, 4.679, 0.352], [3.739, 3.459, 5.925], [2.267, 8.569, 1.066], [6.096, 10.252, 3.939], [4.487, 2.137, 9.13], [1.038, 5.73, 9.952], [5.293, 7.537, 9.646], [3.657, 8.239, 4.5], [0.81, 3.685, 2.49], [2.916, 6.102, 2.523], [8.44, 5.765, 0.992], [6.726, 2.209, 5.994], [4.758, 10.0, 1.173], [9.346, 9.058, 2.46], [3.809, 0.463, 5.947], [1.979, 5.616, 7.135], [7.79, 3.178, 8.989], [7.442, 10.203, 9.701], [8.178, 7.45, 4.533], [9.11, 1.355, 4.219]], "Zn": [[1.847, 0.576, 3.157], [6.897, 2.243, 1.52], [0.751, 7.725, 5.451], [9.0, 5.402, 6.801], [9.296, 9.813, 6.832], [6.485, 7.808, 2.111], [3.893, 3.154, 2.428]]}}, "structure_relaxed_by_dft": {"cubic_cell_side_angstrom": 10.381, "positions_angstrom": {"O": [[6.359, 8.98, 0.366], [9.892, 8.052, 4.07], [1.962, 6.638, 0.906], [0.452, 8.876, 1.346], [6.64, 9.751, 8.077], [4.054, 8.209, 0.593], [2.493, 7.932, 2.957], [9.649, 6.133, 10.054], [1.877, 4.045, 6.006], [1.983, 6.84, 8.61], [5.247, 1.348, 4.932], [9.147, 9.995, 8.792], [8.57, 7.309, 1.958], [9.52, 3.168, 9.063], [2.667, 7.495, 6.009], [0.669, 8.909, 7.049], [1.1, 2.042, 7.705], [3.85, 4.979, 7.058], [0.522, 1.311, 0.12], [4.119, 5.115, 1.597], [1.63, 5.067, 3.231], [1.007, 4.093, 0.595], [3.097, 10.195, 7.441], [9.367, 4.701, 2.272], [5.663, 3.647, 8.968], [7.965, 8.355, 6.173], [6.676, 4.414, 3.343], [4.174, 3.934, 4.21], [8.717, 9.945, 0.854], [4.78, 0.524, 9.996], [7.464, 4.146, 0.347], [10.231, 0.249, 3.19], [6.571, 6.909, 3.831], [7.613, 4.749, 7.843], [4.384, 2.046, 7.202], [2.13, 2.414, 2.536], [2.792, 9.917, 4.584], [4.1, 6.427, 4.003], [1.344, 4.54, 8.53], [2.91, 2.624, 9.616], [5.83, 0.727, 2.327], [6.681, 7.082, 8.415], [8.274, 3.063, 5.381], [7.661, 9.24, 3.4], [4.455, 8.174, 8.184], [0.012, 2.939, 4.119], [5.812, 3.98, 6.028], [10.086, 0.945, 5.809], [5.071, 9.231, 5.594], [8.228, 2.304, 2.869], [6.476, 6.318, 0.779], [7.559, 0.669, 5.066], [8.541, 5.664, 4.914], [1.669, 9.218, 9.645], [5.83, 6.476, 6.181], [2.602, 1.834, 5.34], [5.128, 2.916, 0.951], [5.002, 8.933, 3.063], [2.947, 10.228, 1.653], [0.318, 6.117, 6.506], [4.721, 5.788, 9.38], [7.307, 1.942, 7.611], [7.348, 1.566, 10.111]], "Ti": [[2.21, 8.642, 7.895], [0.963, 2.353, 5.952], [1.0, 2.755, 9.386], [5.597, 5.397, 4.553], [8.383, 4.087, 3.796], [5.768, 5.331, 7.671], [10.368, 10.052, 10.202], [6.148, 8.35, 7.095], [5.538, 4.682, 0.338], [3.76, 3.446, 5.92], [2.263, 8.572, 1.061], [6.094, 10.267, 3.957], [4.49, 2.136, 9.151], [1.046, 5.724, 9.951], [5.294, 7.54, 9.661], [3.661, 8.247, 4.485], [0.821, 3.677, 2.476], [2.918, 6.097, 2.522], [8.451, 5.744, 0.981], [6.748, 2.216, 5.987], [4.754, 10.008, 1.185], [9.33, 9.029, 2.44], [3.807, 0.459, 5.977], [1.998, 5.627, 7.118], [7.79, 3.174, 8.99], [7.466, 10.206, 9.715], [8.168, 7.469, 4.577], [9.141, 1.354, 4.192]], "Zn": [[1.85, 0.575, 3.172], [6.906, 2.247, 1.523], [0.757, 7.732, 5.439], [9.018, 5.402, 6.828], [9.304, 9.832, 6.843], [6.48, 7.805, 2.101], [3.914, 3.153, 2.425]]}}, "run_times": ["melt and quench on the learned potential PET-MAD-S 1.6 (with VASP's single points, to correct its pressure), 6 runs (98 to 101 atoms): 9,150 to 12,760 s each on 4 vCPUs (AMD EPYC).", "r²SCAN+rVV10 relaxation in VASP, 6 runs (98 to 101 atoms): 1,065 to 18,581 s each on 16 vCPUs (AMD EPYC, Intel Xeon).", "r²SCAN response to a field in VASP, 3 runs (98 atoms): 967 to 4,463 s each on 16 vCPUs (AMD EPYC, Intel Xeon).", "r²SCAN+rVV10 force constants in VASP, 3 runs (98 atoms): 1,789 to 5,749 s each on 16 vCPUs (AMD EPYC, Intel Xeon).", "r²SCAN+rVV10 elastic constants in VASP, 5 runs (98 atoms): 2,116 to 10,248 s each on 16 vCPUs (AMD EPYC, Intel Xeon).", "HSE06 levels in VASP, 3 runs (98 atoms): 304 to 361 s each on 16 vCPUs (AMD EPYC).", "r²SCAN optical spectrum in VASP, 3 runs (98 atoms): 581 to 759 s each on 16 vCPUs (AMD EPYC, Intel Xeon)."]}